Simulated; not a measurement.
{"formula": "Rb2CuCrS4", "space_group": "Fddd", "property": "band gap", "method": {"name": "HSE06, without phonons or spin–orbit coupling", "program": "dft", "known_error": "In our tests on 44 magnetic insulators of 3d metals, HSE06 missed the measured gap, mostly an edge of absorption, by 0.7 eV on average, and was usually too wide."}, "notes": ["The least direct gap is taken within one spin.", "HSE06's band edges were sought on its k-mesh, at points where the ground state's bands lie at or near their edges, and where its own levels pointed to a narrower gap. So a place that symmetry doesn't fix is usually taken from those bands, and is only rough.", "HSE06 can open a false gap in a magnetic chalcogenide, pnictide or intermetallic compound of V, Cr, Fe, Co or Ni that is really a metal, or make a real gap far too wide: in one of our tests three times the measured one.", "Coordinates of k are in the reciprocal axes of the conventional cell.", "The remaining notes are on the crystal's structure and ground state.", "Without a U, r²SCAN+rVV10 can turn an insulating sulfide or selenide with moments into a metal, as r²SCAN did GaV₄S₈ in our tests, though most such metals had no gap in HSE06 either.", "r²SCAN+rVV10 can give a metal moments that are too large, or that the real one lacks, and can choose the wrong order."], "caution": "The crystal's structure or ground state is in some doubt; see the notes after the results.", "structure": {"origin_choice": 2, "cell": {"a": 5.429, "b": 13.077, "c": 23.046}, "sites": [["Rb", "16g", 0.125, 0.125, 0.4463], ["Cu", "8a", 0.125, 0.125, 0.125], ["Cr", "8b", 0.125, 0.125, 0.625], ["S", "32h", 0.1064, 0.2803, 0.928]], "relaxed_in": "r²SCAN+rVV10", "starting_structure": "a calculated one, made by putting other elements into a structure from the Materials Project or the Crystallography Open Database and relaxing it with the learned potential PET-OMat"}, "values": {"band_gap_eV": 0.95, "gap_type": "indirect", "valence_top_at": "zone-boundary point k = (0.5, 0.5, 0.5)", "conduction_bottom_at": "Γ", "least_direct_gap_eV": 1.45, "least_direct_gap_at": "near k = (0, 0.65, 0)"}, "ground_state": {"method": "r²SCAN+rVV10", "program": "dft", "energy_above_hull_meV_per_atom": 19, "band_gap_eV": 0.0, "magnetic_order": "ferromagnetic", "kind_of_order_is_decided_in_this_method": false}, "notes_on_the_results": {"notes": ["Both edges belong to the majority spin.", "The structure was relaxed as a metal's, since r²SCAN+rVV10 leaves it no gap.", "The remaining notes are on the crystal's structure and ground state.", "The magnetic order is undecided, since the lowest states are too close to rank with confidence."]}, "run_times": {"this_property": ["HSE06 single point with band energies, 2 runs (16 atoms, 40 k-points, bands at 5 k-points, spin-polarised): 59 to 63 s each on 32 vCPUs (Intel Xeon).", "PBEsol+U single point, 4 runs (16 atoms, 9 k-points, spin-polarised): 9 to 16 s each on 4 vCPUs (Intel Xeon), summing to 43 s.", "PBEsol+U search for the lowest filling of the orbitals (16 atoms, 9 k-points, spin-polarised, light settings): 73 s on 4 vCPUs (Intel Xeon).", "Together these used 73 vCPU-minutes."]}}